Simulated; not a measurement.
{"formula": "Y6Bi3As2Te", "space_group": "C2/m", "property": "Bader charges", "method": {"name": "r²SCAN+rVV10, with Bader's analysis of the density", "program": "our DFT code", "known_error": "In our tests on over 100 crystals, our DFT code's and VASP's mean charges of an element differed by 0.01 e in the median, and by about 0.3 e at most, in perchlorates, where our DFT code's match a calculation with all the electrons."}, "notes": ["A Bader charge is not an oxidation state: in a salt it's usually smaller, and in an alloy it also counts how the atoms share the space.", "Our own script averages the atoms' charges, and gives any maximum of the density on a bond between two like atoms of a non-metal or metalloid to those atoms.", "Electrons between the atoms, as in an electride, count as an atom's unless the density has a maximum there.", "The values leave out spin–orbit coupling."], "values": {"mean_charges_e": {"Y": 1.74, "Bi": -1.69, "As": -1.94, "Te": -1.46}, "mean_basin_volumes_Å3": {"Y": 16.7, "Bi": 42.7, "As": 36.1, "Te": 40.1}}, "structure": {"cell": {"a": 18.825, "b": 4.302, "c": 8.656, "beta": 103.34}, "sites": [["Y", "4i", 0.1714, 0, 0.6024], ["Y", "4i", 0.1725, 0, 0.0721], ["Y", "4i", 0.491, 0, 0.2419], ["Bi", "2a", 0, 0, 0], ["Bi", "4i", 0.3381, 0, 0.6673], ["As", "4i", 0.332, 0, 0.1656], ["Te", "2c", 0, 0, 0.5]], "relaxed_in": "r²SCAN+rVV10", "starting_structure": "a calculated one from the Alexandria database"}, "ground_state": {"method": "r²SCAN+rVV10", "program": "our DFT code", "energy_above_hull_meV_per_atom": 35, "magnetic_order": "none"}, "run_times": {"this_property": ["Our DFT code, r²SCAN+rVV10 single point with Bader charges (12 atoms, 288 k-points): 23 s on 16 vCPUs (AMD EPYC)."]}}